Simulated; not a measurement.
{"formula": "Cs2CrCl4F2", "space_group": "C2/m", "property": "band gap", "method": {"name": "HSE06, without phonons or spin–orbit coupling", "program": "dft", "known_error": "In our tests on 44 magnetic insulators of 3d metals, HSE06 missed the measured gap, mostly an edge of absorption, by 0.7 eV on average, and was usually too wide."}, "notes": ["The least direct gap is taken within one spin.", "HSE06 can hold up moments and open a false gap in a compound that is really a metal, as many with one d electron or a mixed valence are.", "The remaining notes are on the crystal's structure and ground state.", "r²SCAN+U+rVV10 can choose the wrong magnetic order, or give one to a crystal that really has none."], "caution": "The crystal's structure or ground state is in some doubt; see the notes after the results.", "values": {"band_gap_eV": 1.87, "gap_type": "between opposite spins", "valence_top_at": "Γ", "conduction_bottom_at": "Γ", "least_direct_gap_eV": 1.94, "least_direct_gap_at": "Γ", "sizes_of_the_largest_moments_within_atomic_spheres_μB": {"Cr": 1.68}}, "structure": {"cell": {"a": 11.605, "b": 6.987, "c": 5.718, "beta": 100.99}, "sites": [["Cs", "4i", 0.3302, 0, 0.6643], ["Cr", "2a", 0, 0, 0], ["Cl", "8j", 0.09, 0.2351, 0.8129], ["F", "4i", 0.1237, 0, 0.2431]], "relaxed_in": "r²SCAN+U+rVV10 (U = 1 eV on Cr)", "starting_structure": "a calculated one from the Alexandria database"}, "ground_state": {"method": "r²SCAN+U+rVV10", "program": "dft", "energy_above_hull_meV_per_atom": 84, "band_gap_eV": 0.59, "magnetic_order": "ferromagnetic", "kind_of_order_is_decided_in_this_method": false}, "notes_on_the_results": {"notes": ["The valence top is in the minority spin, and the conduction bottom in the other.", "The remaining notes are on the crystal's structure and ground state.", "The magnetic order is undecided, since the lowest states are too close to rank with confidence.", "The gap depends on the order: in r²SCAN+U+rVV10 and on the same k-points, another state, with opposed spins and no net moment, has a gap that is 0.06 eV wider."]}, "run_times": {"this_property": ["HSE06 single point with band energies (9 atoms, 36 k-points, bands at 5 k-points, spin-polarised): 27 s on 16 vCPUs (Intel Xeon)."]}}